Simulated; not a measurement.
{"formula": "Sc5Pb3", "space_group": "P6_3/mcm", "property": "relaxed structure and ground state", "method": {"name": "r²SCAN", "program": "dft", "spin_orbit_shift_from": {"band gap": "r²SCAN+SOC", "formation energy": "r²SCAN+SOC"}, "in_general": "The crystal is relaxed with density functional theory in a plane-wave PAW code, using r²SCAN, a meta-GGA functional, with spin. DFT starts from a learned potential's guess (PET-MAD or PET-OMat) where that lies near the starting structure, and from the starting structure too where the guess goes far. A few collinear magnetic orders are tried wherever a moment survives, and the relaxation keeps the starting symmetry unless such an order lowers it. All this is at 0 K, for perfectly ordered crystals, without zero-point energy, spin–orbit coupling, a Hubbard U or long-range dispersion forces."}, "values": {"volume_Å3_per_atom": 24.25, "density_g_per_cm3": 7.24, "formation_energy_eV_per_atom": -0.596, "cohesive_energy_eV_per_atom": 4.17, "band_gap_eV": 0.0, "formation_energy_with_spin_orbit_eV_per_atom": -0.613, "band_gap_with_spin_orbit_eV": 0.0, "magnetic_order": "ferromagnetic", "net_spin_moment_μB_per_formula_unit": 0.48, "largest_atomic_spin_moment_μB": 0.07}, "structure": {"cell": {"a": 8.509, "c": 6.188}, "sites": [["Sc", "4d", "1/3", "2/3", 0], ["Sc", "6g", 0.2361, 0, 0.25], ["Pb", "6g", 0.6072, 0, 0.25]], "relaxed_in": "r²SCAN", "starting_structure": "a measured one from the Crystallography Open Database", "before_relaxation": {"space_group": "P6_3/mcm", "cell": {"a": 8.467, "c": 6.158}, "sites": [["Sc", "4d", "1/3", "2/3", 0], ["Sc", "6g", 0.24, 0, 0.25], ["Pb", "6g", 0.606, 0, 0.25]]}}, "measured": ["Measured at an unlisted temperature: a = 8.467 Å and c = 6.158 Å (Jeitschko and Parthé, Acta Crystallographica 19, 275, 1965; COD 2310215). The relaxed volume is 1.5% larger. In the measured cell, the relaxed fractional coordinates put every atom within 0.04 Å of its measured place."], "notes_on_the_results": {"notes": ["Relaxed Sc₅Pb₃: space group P6_3/mcm, 16 atoms in the primitive cell, 24.25 Å³ per atom, 7.24 g/cm³", "Neighbours: Sc1 has 6 Pb at 3.04 Å and 8 Sc (2 at 3.09 and 6 at 3.67 Å). Sc2 has 5 Pb (2 at 2.91, 1 at 3.16 and 2 at 3.37 Å) and 10 Sc (2 at 3.48, 4 at 3.67 and 4 at 3.69 Å). Pb has 9 Sc at 2.91 to 3.37 Å and 2 Pb at 3.59 Å.", "Formation energy: −0.596 eV per atom, from hcp Sc (space group P6_3/mmc, ferromagnetic in r²SCAN, unlike the real metal; the moments lower it by about 40 meV per atom) and fcc Pb (space group Fm-3m).", "Magnetism: undecided, since the lowest states are too close to rank with confidence. One has no moments, and the results here are for another, which is ferromagnetic, with a net moment of 0.48 μB per formula unit (μ₀M = 0.029 T). The moments within atomic spheres, whose radii are about 0.4 of each atom's shortest bond and so grow with it, are Sc1 0.07, Sc2 0.06 μB. DFT often gives a metal weak moments that the real one lacks, so these may not be real.", "No state is clearly lower than this one, of those found from eight collinear starts. On the structure relaxed from parallel spins, rougher runs with fewer k-points give the states these energies in meV per Sc: parallel, −1.5; no moments, 0. With the full k-points, and relaxed only where that promised a gain, the best other state lies 0.4 meV per Sc higher. One rougher run, whose opposed spins are slight within the atomic spheres, ended 0.5 meV per Sc above parallel spins, and isn't counted among the other states.", "Band gap (r²SCAN): none, so it is a metal. The density of states at the Fermi level, averaged over about 0.1 eV, is 0.57 per eV per atom. Its spin polarisation is 9%, in favour of the majority spin.", "In r²SCAN it is a metal with spin–orbit coupling and without it. The density of states isn't corrected, since the ground state and the runs with and without the coupling don't all have the same net moment, which may or may not be the coupling's doing.", "Spin moments in μB with the coupling (and without it, on the same k-mesh), started from the ground state's own along c: net 0.66 (0.64) per formula unit. Orbital moments aren't counted.", "In r²SCAN the coupling lowers the formation energy by 0.017 eV per atom, to −0.613."]}, "run_times": {"this_calculation": ["The learned potential PET-MAD, first guess at the structure, which DFT may not use (16 atoms): 13 s on 4 vCPUs (AMD EPYC).", "r²SCAN single point, 8 runs (16 atoms): from 7 s (96 k-points, light settings) to 2.0 min (96 k-points, spin-polarised, light settings) on 4 vCPUs, summing to 6.0 min.", "r²SCAN single point, 3 runs (spin-polarised, light settings): from 43 s (16 atoms, 96 k-points) to 96 s (32 atoms, 48 k-points) on 16 vCPUs, summing to 3.1 min.", "r²SCAN relaxation (16 atoms, 150 k-points, 5 steps): 7 s on 16 vCPUs (AMD EPYC).", "r²SCAN single point (16 atoms, 96 k-points, spin-polarised, light settings): 2.0 min on 4 vCPUs (Intel Xeon 6975P-C).", "r²SCAN single point with band energies (16 atoms, 288 k-points, bands at 78 k-points, spin-polarised): 4 s on one H100 GPU.", "r²SCAN single point with density of states (16 atoms, 80 k-points, 640-point k-mesh for the density of states, spin-polarised): 19 s on 16 vCPUs (AMD EPYC).", "r²SCAN+SOC single point with density of states (16 atoms, 80 k-points, 640-point k-mesh for the density of states): 4.1 min on 16 vCPUs (AMD EPYC).", "Together these used 2.6 vCPU-hours and 4 s of an H100."]}}